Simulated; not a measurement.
{"formula": "CaAlSiN3", "space_group": "Cc", "property": "relaxed structure and ground state", "method": {"name": "AM05", "program": "VASP 6.6.1", "in_general": "The crystal is relaxed with density functional theory in VASP, a plane-wave PAW code, using AM05, a GGA functional, with spin. DFT starts from a learned potential's guess (PET-MAD or PET-OMat) where that lies near the starting structure, and from the starting structure too where the guess goes far. A few collinear magnetic orders are tried wherever a moment survives, and the relaxation keeps the starting symmetry unless such an order lowers it. All this is at 0 K, for perfectly ordered crystals, without zero-point energy, spin–orbit coupling, a Hubbard U or long-range dispersion forces. VASP gives the energies, forces and stresses, and our own optimiser moves the atoms and the cell, with the stress corrected for the finite cutoff.", "caveats": ["H₂ and N₂ may have been run in smaller boxes in this functional, which moves their energies by about 4 and 3 meV per atom.", "Al and Si are usually mixed on one site. Here they are ordered, in Cc."]}, "values": {"volume_Å3_per_atom": 11.7, "density_g_per_cm3": 3.24, "formation_energy_eV_per_atom": -1.319, "band_gap_eV": 3.34, "least_direct_gap_eV": 3.38, "magnetic_order": "none"}, "structure": {"cell": {"a": 9.866, "b": 5.654, "c": 5.035, "beta": 90.13}, "sites": [["Ca", "4a", 0, 0.1873, 0], ["Al", "4a", 0.1761, 0.34, 0.4668], ["Si", "4a", 0.3284, 0.1576, 0.9713], ["N", "4a", -0.0051, 0.2492, 0.5083], ["N", "4a", 0.2146, 0.3592, 0.1017], ["N", "4a", 0.2938, 0.1165, 0.628]], "relaxed_in": "AM05", "starting_structure": "a guess, made by putting its elements into the structure of NaSi2N3 from the Materials Project", "before_relaxation": {"space_group": "Cc", "cell": {"a": 9.791, "b": 5.683, "c": 5.047, "beta": 90}, "sites": [["Ca", "4a", 0, 0.1641, 0], ["Al", "4a", 0.1707, 0.3461, 0.4715], ["Si", "4a", 0.3293, 0.1539, 0.9715], ["N", "4a", 0, 0.2733, 0.5141], ["N", "4a", 0.2191, 0.3747, 0.124], ["N", "4a", 0.2809, 0.1253, 0.624]]}}, "notes_on_the_results": {"notes": ["Relaxed CaAlSiN₃: space group Cc, 12 atoms in the primitive cell, 11.70 Å³ per atom, 3.24 g/cm³", "Neighbours: Ca has 5 N at 2.38 to 2.58 Å [1 more N at 3.19 Å]. Al has 4 N (2 at 1.87, 1 at 1.88 and 1 at 1.90 Å) [AlN₄ tetrahedron, angles 105 to 114°]. Si has 4 N at 1.73 to 1.78 Å [SiN₄ tetrahedron, angles 106 to 114°]. N1 has 1 Si at 1.74 Å, 1 Al at 1.87 Å (Si–N–Al 144°) and 3 Ca (1 at 2.47, 1 at 2.50 and 1 at 2.58 Å). N2 has 1 Si at 1.73 Å, 2 Al at 1.87 and 1.88 Å and 1 Ca at 2.38 Å. N3 has 2 Si at 1.77 and 1.78 Å, 1 Al at 1.90 Å and 1 Ca at 2.41 Å. The shortest Ca–Al distance is 3.04 Å, Ca–Si 3.05 Å, Si–Si 3.08 Å, Al–Si 3.09 Å, Al–Al 3.10 Å and Ca–Ca 3.29 Å.", "Formation energy: −1.319 eV per atom, from fcc Ca (space group Fm-3m), fcc Al (space group Fm-3m), Si (space group Fd-3m) and N₂ molecules.", "Magnetism: no moments survive from a start with parallel spins.", "Band gap (AM05): 3.34 eV, indirect, from a point near k = (0, 0, 0.17) to Γ. At their nearest, the two edges' k-points lie 0.21 Å⁻¹ apart. The least direct gap is 3.38 eV, at Γ. Here k is in the reciprocal axes of the conventional cell."]}, "run_times": {"this_calculation": ["The learned potential PET-MAD, first guess at the structure, which DFT may not use (12 atoms): 11 s on 4 vCPUs (AMD EPYC).", "VASP, AM05 single point, 2 runs (12 atoms): 28 s (36 k-points, spin-polarised, light settings) and 43 s (144 k-points) on 16 vCPUs (AMD EPYC).", "The learned potential PET-OMat, finite-difference Hessian to precondition DFT's relaxation (12 atoms): 15 s on 4 vCPUs (AMD EPYC).", "VASP, AM05 relaxation (12 atoms, 36 k-points, 3 steps): 65 s on 16 vCPUs (AMD EPYC).", "VASP, AM05 single point with band energies (12 atoms, 72 k-points, bands at 136 k-points): 93 s on 16 vCPUs (Intel Xeon).", "Together these used 63 vCPU-minutes."]}}